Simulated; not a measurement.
{"what": "One Kr atom of 50 eV hits Si(100)-(2×1), with one Cl on each dimer atom, along the normal, as an ion from a plasma would", "aimed_at": "a point 0.1 Å from the highest Si atom", "series": "Other records change one of the energy, the projectile, the angle, the aim and the surface.", "method": "Born–Oppenheimer dynamics on r²SCAN forces from plane-wave PAW DFT in VASP, at a cutoff of 400 eV, with the PAW files Si_GW, H_GW, Cl_h and Kr_GW, the Γ point, Gaussian smearing of 0.08 eV and no dipole correction. Our script moved the atoms by velocity Verlet, with a varying time step. The slab was relaxed in r²SCAN, to forces of 0.03 eV/Å, and starts at rest, with no thermal or zero-point motion. The Kr arrives as a neutral atom with 50 eV far from the surface, and stands for an ion that has been neutralised on its way in. The atoms at the slab's back are on weak springs, with friction and a mass of at least 16 daltons, so that they take up the shock as a deep solid would. Atoms over 6.1 Å to the side of the first contact have a weaker friction, which takes up what would have spread sideways, unless the projectile has touched them or they're off their sites. Spin-polarised states are tried as atoms come loose. They're also tried every 70 steps while a bond is broken. From 161 fs on, up to 32 more trials come every four steps while a recoil of B, C, N, O, S, Se, Mo or W that has been torn from its bonds has no moment, or has come back with a high spin (when a lower one is tried), and up to 20 of them every ten steps while a bond is broken and there's no spin. A torn recoil counts as loose. If a trial's state is lower, and the atom or group that gains the moment is loose, that gets the difference back as motion, having been pulled back by too high a state. Otherwise the difference is lost. Whatever comes clear of the slab is taken out of the cell, and its energy is corrected for the rest of its way by calculating it and the slab apart. The run ends 60 fs after the last atom had 1 eV or was on its way out, or at a limit of time or steps. It goes on for up to 510 fs after the hardest collision while a halogen, or a projectile heavier than He, is driven in and most of the energy is potential, since it may then rebound. If a bond has changed, an atom other than H is over 2 Å from its place, or the slab has gained or lost an atom, it's then relaxed with its back held, which is a sudden quench. Any fall to another spin state that VASP made by itself, between trials, counts in the total's error.", "surface": "The slab was cut from the bulk crystal, with 7 atomic layers and an H-capped back. The lowest 2 layers and their H are held. For this impact it was repeated sideways, to 2 times the area and thickened by 2.7 Å of its crystal. The cell is Si₁₄₄Cl₁₆H₃₂, over 236 Å², and 13.6 Å thick. Here only 64 atoms count as its back, and the rest are free.", "known_errors": "This is one trajectory, and no yield or mean. The first collision changes smoothly with the aim and the energy, but what leaves and what damage stays can change wholly with a shift of a few tenths of an Å, as a real surface's vibrations would bring. The surface is undamaged, where one under a plasma is soon disordered. The electrons stay in their ground state, so an ion's neutralisation energy and any heating of the electrons are left out. Along the part of its path that lies no more than 1 Å outside the slab, Lindhard and Scharff's formula puts the projectile's loss to them at 1.3 eV (3% of its energy), which is only a rough guide for so slow an atom. The usual cells' sizes and frictions were tested with the learned potential NEP89 and a ZBL repulsion, on 780 impacts of Ar at 25 to 75 eV on 13 surfaces, against cells of about 800 to 1,500 atoms, which for the amorphous ones were wider but no deeper. The projectile's fate was the same in 97%, and the energy that it kept differed by a mean 0.4% of the impact's. Where either cell lost an atom off its top, both lost as many in about 70%. The counts of broken bonds differed by 28% of their mean. This sort of impact hasn't been checked against measurements.", "depths": "Depths count down from the host's top, which is the highest atom of its own elements in the slab at rest, outside any loose molecule, and are negative above that. Bonds are judged by distance.", "first_atoms_near_the_line_of_flight_in_r²SCAN": [{"atom": "Cl", "depth_Å": -1.93, "off_the_line_by_Å": 0.75, "bonded_to": "1 Si", "its_shortest_bond_Å": 2.06, "Bader_charge_e": -0.73}, {"atom": "Si", "depth_Å": 0.0, "off_the_line_by_Å": 0.1, "bonded_to": "3 Si and 1 Cl", "its_shortest_bond_Å": 2.06, "Bader_charge_e": 0.68}, {"atom": "Si", "depth_Å": 1.21, "off_the_line_by_Å": 1.95, "bonded_to": "4 Si", "its_shortest_bond_Å": 2.35}, {"atom": "Si", "depth_Å": 4.02, "off_the_line_by_Å": 1.18, "bonded_to": "4 Si", "its_shortest_bond_Å": 2.33}], "outcome_in_r²SCAN": "The Kr is reflected, and keeps 0.78 eV (1.6% of its energy). Nothing else leaves within 566 fs. Once relaxed, atoms of the slab that have moved by over 1 Å: 6 Si and 4 Cl (the deepest began 5.3 Å beneath the host's top), of which 3 took a like atom's place. The furthest move is 7.93 Å. Bonds between its remaining atoms that are broken: 11 Si–Si and 2 Si–Cl. New ones: 13 Si–Si and 3 Si–Cl (2.06 to 2.64 Å).", "the_trajectory_in_r²SCAN": {"fs": 566, "steps": 245, "the_projectile's_greatest_depth_Å": 0.96, "its_closest_approaches_Å": {"Cl": 1.7, "Si": 2.08}, "falls_to_a_lower_electronic_state": ["0.09 eV at 87 fs"], "what_came_clear": [{"what": "Kr", "through": "the top", "clear_after_fs": 506, "kinetic_energy_far_away_eV": 0.78, "degrees_from_the_normal": 7, "turned_by_degrees": 173, "cost_of_the_rest_of_its_way_when_taken_out_eV": 0.07}], "greatest_kinetic_energy_of_one_of_the_slab's_atoms_eV": {"Si": {"in_the_trajectory": 11.39, "from_a_head-on_collision_of_two_free_atoms": 37.6}, "Cl": {"in_the_trajectory": 27.16, "from_a_head-on_collision_of_two_free_atoms": 41.78}}, "where_the_energy_is_at_the_end_eV": {"the_motion_of_all_that_left": 0.78, "the_motion_of_all_that_stayed": 8.35, "potential_energy": 20.44, "taken_up_by_friction": 20.05, "lost_in_changes_of_electronic_state": 0.09, "lost_by_the_total's_error": 0.27}, "some_steps": {"columns": ["fs", "the projectile's depth, Å", "its kinetic energy, eV", "its nearest atom, Å", "the slab's kinetic energy, eV", "the potential energy, eV"], "rows": [[1.2, -5.66, 50.02, "Cl 3.80", 0.0, -0.01], [7.3, -5.01, 49.94, "Cl 3.17", 0.0, 0.07], [13.3, -4.36, 49.01, "Cl 2.55", 0.01, 0.98], [19.6, -3.71, 43.56, "Cl 1.99", 0.48, 5.93], [26.5, -3.08, 28.46, "Cl 1.70", 7.32, 14.28], [36.3, -2.43, 17.94, "Cl 2.25", 26.42, 5.58], [46.0, -1.89, 15.4, "Si 2.55", 29.64, 4.91], [88.3, -0.16, 3.69, "Si 2.49", 19.96, 26.26], [197.0, 0.88, 0.93, "Si 2.64", 10.46, 30.73], [365.0, -1.23, 0.96, "Cl 3.22", 10.7, 23.39], [491.0, -3.01, 0.86, "Cl 3.93", 9.87, 21.02], [533.0, null, null, null, 8.78, 21.11]]}}, "the_hardest_collision": {"about": "The step with the greatest force on the projectile, before anything had left. Its potential energy counts from the slab at rest and the projectile far away, and is a single point in each method on r²SCAN's structures. ", "fs": 26.5, "depth_Å": -3.08, "nearest_atom": "Cl", "distance_Å": 1.7, "r²SCAN_force_eV_per_Å": 35.1, "the_projectile's_kinetic_energy_eV": 28.46, "potential_energy_eV": {"r²SCAN": 14.28, "r²SCAN+rVV10": 14.12, "PBEsol": 13.36, "RPBE": 14.39}, "the_methods'_spread": "1.03 eV, which is 2% of the impact's energy"}, "afterwards": {"about": "The slab was relaxed in r²SCAN to forces of 0.07 eV/Å, which can leave a few tenths of an eV of strain. The lasting energy is that of this slab, and of each atom or group that was taken out, relaxed and at rest, over the untouched slab's and the free projectile's. The other methods' are single points on r²SCAN's structures. One k-point couples the damage to its periodic images, so each method's value includes +0.75 eV, by which a shifted 2×2 mesh changes r²SCAN's on the same structures.", "lasting_energy_eV (negative is downhill)": {"r²SCAN": 12.42, "r²SCAN+rVV10": 12.25, "PBEsol": 10.61, "RPBE": 11.65}, "methods_on_its_sign": "they agree", "starting_places_with_no_like_atom_within_1_Å": "4 Si and 3 Cl", "the_furthest_moves_of_over_1_Å": ["Cl from -0.59 0.46 1.93 to -4.69 3.41 -4.19", "Si from 1.62 -1.74 0.00 to 5.07 -5.23 0.14", "Si from 4.81 -4.94 -5.29 to 2.41 -2.56 -7.54", "Cl from -3.33 3.20 1.94 to -0.83 0.74 1.96", "Cl from 2.11 -2.23 1.94 to 4.07 -4.20 1.63", "Cl from 4.85 -4.97 1.93 to 6.86 -6.31 3.13", "Si from 5.34 -5.47 0.00 to 6.34 -6.93 1.25", "Si from -4.67 4.54 -4.02 to -5.77 6.06 -4.96", "Si from -0.09 -0.03 0.00 to -1.25 1.13 -0.01", "Si from -3.82 3.69 0.00 to -3.01 2.89 -0.20"]}, "starting_structure": {"about": "36 atoms at and beneath the first contact, relaxed in r²SCAN. All places are in Cartesian Å, with x and y from the aim, and z from the host's top. The line of flight crosses x = y = 0 at z = 0.00.", "cell": [[10.872, 10.872, 0.0], [-10.872, 10.872, 0.0], [0.0, 0.0, 27.6]], "r²SCAN_gap_on_these_k-points_eV": 1.22, "atoms": ["Cl 2.11 -2.23 1.94", "Cl -3.33 3.20 1.94", "Cl 4.82 0.48 1.94", "Cl -0.61 -4.95 1.94", "Cl -0.59 0.46 1.93", "Cl 2.13 3.18 1.93", "Cl -3.31 -2.25 1.93", "Si 1.62 -1.74 0.00", "Si 4.33 0.97 0.00", "Si -1.10 -4.46 0.00", "Si -3.82 3.69 0.00", "Si -0.09 -0.03 0.00", "Si 2.62 2.68 0.00", "Si -2.81 -2.75 0.00", "Si 3.41 -0.82 -1.21", "Si 0.69 -3.54 -1.21", "Si -2.02 4.61 -1.21", "Si -4.74 1.90 -1.21", "Si 0.83 1.76 -1.21", "Si -1.89 -0.96 -1.21", "Si 3.55 4.48 -1.21", "Si -4.61 -3.67 -1.21", "Si -0.60 3.19 -2.45", "Si -3.32 0.47 -2.45", "Si 4.84 -2.25 -2.45", "Si 2.12 -4.96 -2.45", "Si 2.12 0.47 -2.69", "Si -0.59 -2.25 -2.69", "Si -1.96 1.83 -3.84", "Si 0.76 4.54 -3.84", "Si -4.67 -0.89 -3.84", "Si 0.77 -0.89 -4.02", "Si 3.48 1.82 -4.02", "Si -1.95 -3.61 -4.02", "Si -0.62 0.49 -5.29", "Si 2.15 -2.28 -5.29"]}, "run_times": ["r²SCAN relaxation in VASP (192 atoms): 1,309 s on 32 vCPUs (AMD EPYC).", "single points of a free atom or molecule in VASP, in several spin states (r²SCAN) (1 atoms): 33 s on 16 vCPUs (AMD EPYC).", "a leg of a r²SCAN trajectory in VASP, 9 runs (193 atoms): 6,233 to 7,563 s each on 32 vCPUs (AMD EPYC, Intel Xeon).", "single points in VASP (r²SCAN, r²SCAN+rVV10, PBEsol, RPBE), 3 runs (192 to 193 atoms): 635 to 1,296 s each on 32 vCPUs (AMD EPYC).", "single points of a free atom or molecule in VASP, in several spin states (r²SCAN, r²SCAN+rVV10, PBEsol, RPBE) (1 atoms): 46 s on 16 vCPUs (AMD EPYC).", "r²SCAN relaxation in VASP, after an impact (192 atoms): 13,996 s on 32 vCPUs (AMD EPYC).", "single point in VASP (r²SCAN), 2 runs (192 atoms): 911 to 1,705 s each on 32 vCPUs (AMD EPYC, Intel Xeon).", "r²SCAN single point in VASP, with Bader's charges by critic2 (192 atoms): 836 s on 32 vCPUs (Intel Xeon)."]}